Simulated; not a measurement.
{"formula": "Sc2O2Se", "space_group": "P-3m1", "property": "relaxed structure and formation energy", "method": {"name": "r²SCAN", "program": "dft", "known_error": "On oxides and halides in our tests, it missed measured formation enthalpies by 0.07 eV per atom and volumes by 1% on average. Its competing phases and elements may have used any of our builds. Put on one zero, their energies agreed within 0.13 meV per atom in nine of ten, but about one magnetic run in fifty ended in another state."}, "notes": ["A learned potential took the relaxation's first steps, and DFT finished it. No distortion of lower symmetry was looked for, except any that an order of spins or orbitals brings, so the crystal may be unstable against one.", "The hull is built from a list of measured and predicted phases of these elements, in the same method. Most of those were relaxed by a learned potential and then loosely by DFT, which in a few left the potential's cell as it was.", "In our tests the cohesive energies of 22 transition metals missed by 0.4 eV per atom on average, and a compound carries its elements' errors in proportion.", "The formation energy is relative to hcp Sc (ferromagnetic in r²SCAN, unlike the real metal; the moments lower that metal by about 40 meV per Sc atom), O₂ molecules and trigonal Se.", "The gap in r²SCAN is typically 20 to 30% too narrow, by our tests."], "values": {"formation_energy_eV_per_atom": -3.217, "energy_above_hull_meV_per_atom": 11, "cohesive_energy_eV_per_atom": 6.47, "band_gap_eV": 1.42, "gap_is_direct": false, "least_direct_gap_eV": 2.45, "density_g_per_cm3": 4.66, "volume_Å3_per_atom": 14.32, "magnetic_order": "none", "dimensions_of_bonding": 3, "is_polar": false, "nearest_neighbours_Å": {"Sc–O": 2.13, "Sc–Se": 2.81}, "neighbours": {"Sc": "4 O at 2.13 Å and 3 Se at 2.81 Å", "O": "4 Sc at 2.13 Å", "Se": "6 Sc at 2.81 Å"}, "shortest_distances_of_other_pairs_Å": {"Sc–Sc": 3.35}, "lowest_mixture_of_other_formulas": [{"formula": "Sc2O3", "space_group": "Ia-3", "share_of_atoms": 0.667, "formation_energy_eV_per_atom": -3.857, "structure_is_from": "the Materials Project"}, {"formula": "Sc2Se3", "space_group": "Fddd", "share_of_atoms": 0.333, "formation_energy_eV_per_atom": -1.97, "structure_is_from": "the Materials Project"}], "energy_above_that_mixture_meV_per_atom": 11}, "structure": {"cell": {"a": 3.58, "c": 6.451}, "sites": [["Sc", "2d", "1/3", "2/3", 0.296], ["O", "2d", "1/3", "2/3", 0.6256], ["Se", "1a", 0, 0, 0]], "relaxed_in": "r²SCAN", "before_relaxation": {"source": "a calculated one from the Alexandria database", "space_group": "P-3m1", "cell": {"a": 3.6, "c": 6.504}, "sites": [["Sc", "2d", "1/3", "2/3", 0.2958], ["O", "2d", "1/3", "2/3", 0.6264], ["Se", "1a", 0, 0, 0]]}}, "notes_on_the_results": {"notes": ["Through its 4 O and 3 Se, Sc shares edges with 12 Sc, and corners with 3 Sc.", "Another structure of this formula, one built by analogy with a form of Sc₂O₂S, in space group P6_3/mmc, lies 11 meV per atom below the crystal. That structure has a formation energy of −3.228 eV per atom and 14.3 Å³ per atom, and is listed with 10 atoms in its primitive cell. On its own mesh of k-points, that structure's gap is 1.6 eV in r²SCAN.", "The relaxed crystal is itself among the listed phases, one built by analogy with a form of Lu₂O₂Se.", "No moments survive from a start with parallel spins.", "The band gap is indirect, from A to K. The least direct gap lies at Γ."]}, "run_times": {"relaxation_and_ground_state": ["The learned potential PET-MAD, first guess at the structure, which DFT may not use (5 atoms): 11 s on 4 vCPUs (AMD EPYC).", "r²SCAN single point, 2 runs (5 atoms): 7 s (648 k-points) and 8 s (196 k-points, spin-polarised) on 4 vCPUs (AMD EPYC).", "r²SCAN relaxation (5 atoms, 196 k-points, 5 steps): 7 s on 4 vCPUs (AMD EPYC).", "r²SCAN single point with band energies, 3 runs (5 atoms, 196 k-points): from 5 s (bands at 17 k-points) to 7 s (bands at 118 k-points) on 4 vCPUs (AMD EPYC), summing to 17 s.", "Together these used 3.3 vCPU-minutes."]}}